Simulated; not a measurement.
{"series": "Cl atoms in place of O in amorphous In–Ga–Zn oxides with In:Zn = 2:1", "what_changes": "Ga's share of the cations, and the rate of cooling where the members' names differ in it", "about": "These values are gathered from the members' own records, and the series may have further members that aren't given here. A pair of members is compared in the methods that have both. The methods disagree on it if two put it in opposite orders, each by more than any stated margin, and it's otherwise too close to tell if one is within that margin. Signs are counted likewise. A percentage is null where the mean size is within the margin. Agreement between methods doesn't show that they're right.", "quantities": [{"quantity": "the mean over sites of the barrier of the lowest hop found at charge +1 (Cl moves to another place), in eV", "methods_and_checks": ["Plane-wave PAW DFT in our DFT code, in periodic amorphous cells of about 72 metal atoms that a learned potential quenched and r²SCAN relaxed. r²SCAN found the structures, and the hybrids are single points there. DD-PBE0 has 1/ε∞ of exact exchange, and HISS is a double range-separated hybrid. Each site is an O that was chosen at random, apart from its cell's others. \"HSE06, relaxed\" is no single point, but has each structure converged again in HSE06. At each charge DFT relaxed starting structures about the site. Where a first round of those gave a form of the wanted sort, with an even number of electrons, a learned potential proposed more. The lowest form of that sort was taken, which needn't be the lowest in the cell. Where hops were searched, it then settled, step by step, into any lower minimum that it reaches with its charge kept, either over less than 0.2 eV or, if that minimum is no hop away, by a way no higher than its lowest hop. The film wasn't annealed about it. At +1 it's the ion Cl⁻ at the chosen O's site, or within 2.5 Å of it. At −1, r²SCAN searched for a form that traps two further electrons on metals, of which one lies within 4.2 Å of that site or of the ion. Where there is none, or the level (+1/−1) lies over the conduction edge, it's a shallow donor as far as this search shows, and any such trap is at most metastable. Its starts had the ion at or beside its site, so that form and level are for an ion that has had no time to diffuse away. Parting into a neutral vacancy and a distant ion is often lower, and is estimated apart, where both were calculated. That adds the vacancy's formation energy to that of the added ion that is its cell's lowest in r²SCAN, with no interaction or barrier. Charge 0 wasn't searched, since all three traps of one electron that we tested gave it to the band in a larger cell. A hop moves the defect by over 1.5 Å, or changes which anions are bonded to each other. It keeps its charge all the way, and in r²SCAN has a barrier back of at least 0.15 eV. Ways on which the charge leaves for a band weren't aimed at, and don't count. A move of under 2.5 Å counts only if the ion both loses a metal and gains one. Changing places with an O was hardly searched. A hop may only cross the void that it's in, and leaving that can take several times as much, so the lowest doesn't show how mobile it is. Its hops were aimed at places between the film's atoms. Most leave its own site vacant, though an O may move in. Those by way of a second vacancy, which may be far lower, weren't searched. A hop's barrier is r²SCAN's highest saddle over the start, with no zero-point energy or correction for images. Where it has several, those within 0.1 eV of that one were tested too, and some lower ones, as where its prefactor is large. Its rate adds the waiting time over any of them that lengthens the wait by a quarter or more in some method. An untested one may still be the slowest. A rate is along that one way, and counts no time in any minimum but the start. A hop's end may fall further. A single hop may be undone, so these aren't the activation energies of diffusion. A hop is a site's lowest of its sort in r²SCAN, even where the defect would sooner ionise. A site has no value where none of that sort was converged, and may have none where its search suggests a lower one, so those that have one needn't be typical. Nor has it one in a method in which the hop is shallow, with a filled level at its start or a counted saddle over the conduction edge or within 0.3 eV of it. Of a site's hops that end with the same sort of bonds among anions, only the lowest counts, and none does where a lower way was left unjoined. Two sites that lead to one form and hop count once. The methods share their sites, so they can agree on a difference that is only the sites' scatter. At 14 sites of seven such defects in two compositions, r²SCAN's search was repeated with about twice the starts and paths. Two, of F and Cl in an O's place, found lower starts and hadn't ended. Of the others' 14 lowest barriers, eight stayed within 0.05 eV, and six fell, by 3 to 23%, so a lower hop is often missed. Converged again in cells four times as large, in r²SCAN at the lower cutoff, 13 barriers moved by 0.06 eV (root mean square; 4% of their mean), and one of them by about 20%. Another, which moves 26 atoms, didn't converge there. At the same structures, 94 r²SCAN barriers, none of them O₂'s, differed in VASP by 0.05 eV (root mean square; 4% of their mean), and the oxide ion's by 9%. Against the RPA at the same structures, 131 barriers of F, Cl, N₂ and the oxide ion differed by 8% in r²SCAN, 4% in HSE06, 5% in DD-PBE0 and 14% in HISS (root mean squares, over their mean of 1.3 eV). These defects' prefactors weren't tested, and nor was the harmonic approximation. We know of no measured barrier or rate that is surely this defect's, so these values are unchecked."], "members": [{"member": "In:Ga:Zn = 2:0:1, cooled at 30 K/ps", "note": "Over 4 of 8 sites, with a standard error of about 0.50. Those that have it needn't be typical.", "r²SCAN": 1.55, "HSE06": 1.58, "DD-PBE0": 1.58, "HISS": 1.7, "HSE06, relaxed": 1.57}, {"member": "In:Ga:Zn = 2:1:1, cooled at 10 K/ps", "note": "Over 8 of 8 sites, with a standard error of about 0.25.", "r²SCAN": 1.76, "HSE06": 1.74, "DD-PBE0": 1.75, "HISS": 1.8, "HSE06, relaxed": 1.74}, {"member": "In:Ga:Zn = 2:2:1, cooled at 10 K/ps", "note": "Over 6 of 8 sites, with a standard error of about 0.24. Those that have it needn't be typical.", "r²SCAN": 1.3, "HSE06": 1.34, "DD-PBE0": 1.35, "HISS": 1.42, "HSE06, relaxed": 1.32}, {"member": "In:Ga:Zn = 2:3:1, cooled at 10 K/ps", "note": "Over 5 of 8 sites, with a standard error of about 0.17. Those that have it needn't be typical.", "r²SCAN": 1.21, "HSE06": 1.26, "DD-PBE0": 1.29, "HISS": 1.39, "HSE06, relaxed": 1.26}], "agreement": {"margin": 0.7, "all methods": {"on_each_member's_sign": {"agree": 4, "disagree": 0}, "on_each_pair's_order": {"agree": 0, "disagree": 0, "too_close_to_tell": 6}}, "HSE06 against r²SCAN": {"on_each_member's_sign": {"agree": 4, "disagree": 0}, "on_each_pair's_order": {"agree": 0, "disagree": 0, "too_close_to_tell": 6}, "mean_difference": 0.025, "mean_absolute_difference_as_percent_of_the_mean_size": 2.4, "mean_absolute_difference_in_changes_between_members_as_percent_of_their_mean_size": null}, "DD-PBE0 against r²SCAN": {"on_each_member's_sign": {"agree": 4, "disagree": 0}, "on_each_pair's_order": {"agree": 0, "disagree": 0, "too_close_to_tell": 6}, "mean_difference": 0.0375, "mean_absolute_difference_as_percent_of_the_mean_size": 2.9, "mean_absolute_difference_in_changes_between_members_as_percent_of_their_mean_size": null}, "HISS against r²SCAN": {"on_each_member's_sign": {"agree": 4, "disagree": 0}, "on_each_pair's_order": {"agree": 0, "disagree": 0, "too_close_to_tell": 6}, "mean_difference": 0.122, "mean_absolute_difference_as_percent_of_the_mean_size": 8.4, "mean_absolute_difference_in_changes_between_members_as_percent_of_their_mean_size": null}, "HSE06, relaxed against r²SCAN": {"on_each_member's_sign": {"agree": 4, "disagree": 0}, "on_each_pair's_order": {"agree": 0, "disagree": 0, "too_close_to_tell": 6}, "mean_difference": 0.0175, "mean_absolute_difference_as_percent_of_the_mean_size": 1.9, "mean_absolute_difference_in_changes_between_members_as_percent_of_their_mean_size": null}}}, {"quantity": "the mean over sites of log10 of the rate per second of the lowest hop found at charge +1 (Cl moves to another place), at 400 °C", "methods_and_checks": ["Plane-wave PAW DFT in our DFT code, in periodic amorphous cells of about 72 metal atoms that a learned potential quenched and r²SCAN relaxed. r²SCAN found the structures, and the hybrids are single points there. DD-PBE0 has 1/ε∞ of exact exchange, and HISS is a double range-separated hybrid. Each site is an O that was chosen at random, apart from its cell's others. \"HSE06, relaxed\" is no single point, but has each structure converged again in HSE06. At each charge DFT relaxed starting structures about the site. Where a first round of those gave a form of the wanted sort, with an even number of electrons, a learned potential proposed more. The lowest form of that sort was taken, which needn't be the lowest in the cell. Where hops were searched, it then settled, step by step, into any lower minimum that it reaches with its charge kept, either over less than 0.2 eV or, if that minimum is no hop away, by a way no higher than its lowest hop. The film wasn't annealed about it. At +1 it's the ion Cl⁻ at the chosen O's site, or within 2.5 Å of it. At −1, r²SCAN searched for a form that traps two further electrons on metals, of which one lies within 4.2 Å of that site or of the ion. Where there is none, or the level (+1/−1) lies over the conduction edge, it's a shallow donor as far as this search shows, and any such trap is at most metastable. Its starts had the ion at or beside its site, so that form and level are for an ion that has had no time to diffuse away. Parting into a neutral vacancy and a distant ion is often lower, and is estimated apart, where both were calculated. That adds the vacancy's formation energy to that of the added ion that is its cell's lowest in r²SCAN, with no interaction or barrier. Charge 0 wasn't searched, since all three traps of one electron that we tested gave it to the band in a larger cell. A hop moves the defect by over 1.5 Å, or changes which anions are bonded to each other. It keeps its charge all the way, and in r²SCAN has a barrier back of at least 0.15 eV. Ways on which the charge leaves for a band weren't aimed at, and don't count. A move of under 2.5 Å counts only if the ion both loses a metal and gains one. Changing places with an O was hardly searched. A hop may only cross the void that it's in, and leaving that can take several times as much, so the lowest doesn't show how mobile it is. Its hops were aimed at places between the film's atoms. Most leave its own site vacant, though an O may move in. Those by way of a second vacancy, which may be far lower, weren't searched. A hop's barrier is r²SCAN's highest saddle over the start, with no zero-point energy or correction for images. Where it has several, those within 0.1 eV of that one were tested too, and some lower ones, as where its prefactor is large. Its rate adds the waiting time over any of them that lengthens the wait by a quarter or more in some method. An untested one may still be the slowest. A rate is along that one way, and counts no time in any minimum but the start. A hop's end may fall further. A single hop may be undone, so these aren't the activation energies of diffusion. A hop is a site's lowest of its sort in r²SCAN, even where the defect would sooner ionise. A site has no value where none of that sort was converged, and may have none where its search suggests a lower one, so those that have one needn't be typical. Nor has it one in a method in which the hop is shallow, with a filled level at its start or a counted saddle over the conduction edge or within 0.3 eV of it. Of a site's hops that end with the same sort of bonds among anions, only the lowest counts, and none does where a lower way was left unjoined. Rates are from harmonic transition-state theory with quantum modes and no thermal expansion, times Skodje and Truhlar's tunnelling factor for a parabolic barrier. A prefactor is one saddle's rate divided by exp(−barrier/kT), so it includes the zero-point energy, which the barrier leaves out. Every method's rate has r²SCAN's prefactor, in which any other mode within 15 cm⁻¹ of zero counts as 15. Two sites that lead to one form and hop count once. The methods share their sites, so they can agree on a difference that is only the sites' scatter. At 14 sites of seven such defects in two compositions, r²SCAN's search was repeated with about twice the starts and paths. Two, of F and Cl in an O's place, found lower starts and hadn't ended. Of the others' 14 lowest barriers, eight stayed within 0.05 eV, and six fell, by 3 to 23%, so a lower hop is often missed. Converged again in cells four times as large, in r²SCAN at the lower cutoff, 13 barriers moved by 0.06 eV (root mean square; 4% of their mean), and one of them by about 20%. Another, which moves 26 atoms, didn't converge there. At the same structures, 94 r²SCAN barriers, none of them O₂'s, differed in VASP by 0.05 eV (root mean square; 4% of their mean), and the oxide ion's by 9%. Against the RPA at the same structures, 131 barriers of F, Cl, N₂ and the oxide ion differed by 8% in r²SCAN, 4% in HSE06, 5% in DD-PBE0 and 14% in HISS (root mean squares, over their mean of 1.3 eV). These defects' prefactors weren't tested, and nor was the harmonic approximation. We know of no measured barrier or rate that is surely this defect's, so these values are unchecked."], "members": [{"member": "In:Ga:Zn = 2:0:1, cooled at 30 K/ps", "note": "Over 4 of 8 sites, with a standard error of about 3.27. Those that have it needn't be typical.", "r²SCAN": 1.9, "HSE06": 1.7, "DD-PBE0": 1.7, "HISS": 0.7, "HSE06, relaxed": 1.7}, {"member": "In:Ga:Zn = 2:1:1, cooled at 10 K/ps", "note": "Over 8 of 8 sites, with a standard error of about 1.70.", "r²SCAN": -0.4, "HSE06": -0.2, "DD-PBE0": -0.3, "HISS": -0.7, "HSE06, relaxed": -0.2}, {"member": "In:Ga:Zn = 2:2:1, cooled at 10 K/ps", "note": "Over 6 of 8 sites, with a standard error of about 1.82. Those that have it needn't be typical.", "r²SCAN": 3.6, "HSE06": 3.3, "DD-PBE0": 3.2, "HISS": 2.7, "HSE06, relaxed": 3.4}, {"member": "In:Ga:Zn = 2:3:1, cooled at 10 K/ps", "note": "Over 5 of 8 sites, with a standard error of about 1.44. Those that have it needn't be typical.", "r²SCAN": 4.3, "HSE06": 3.9, "DD-PBE0": 3.7, "HISS": 2.9, "HSE06, relaxed": 3.9}], "agreement": {"margin": 4.62, "all methods": {"on_each_member's_sign": {"agree": 0, "disagree": 0, "too_close_to_tell": 4}, "on_each_pair's_order": {"agree": 0, "disagree": 0, "too_close_to_tell": 6}}, "HSE06 against r²SCAN": {"on_each_member's_sign": {"agree": 0, "disagree": 0, "too_close_to_tell": 4}, "on_each_pair's_order": {"agree": 0, "disagree": 0, "too_close_to_tell": 6}, "mean_difference": -0.175, "mean_absolute_difference_as_percent_of_the_mean_size": null, "mean_absolute_difference_in_changes_between_members_as_percent_of_their_mean_size": null}, "DD-PBE0 against r²SCAN": {"on_each_member's_sign": {"agree": 0, "disagree": 0, "too_close_to_tell": 4}, "on_each_pair's_order": {"agree": 0, "disagree": 0, "too_close_to_tell": 6}, "mean_difference": -0.275, "mean_absolute_difference_as_percent_of_the_mean_size": null, "mean_absolute_difference_in_changes_between_members_as_percent_of_their_mean_size": null}, "HISS against r²SCAN": {"on_each_member's_sign": {"agree": 0, "disagree": 0, "too_close_to_tell": 4}, "on_each_pair's_order": {"agree": 0, "disagree": 0, "too_close_to_tell": 6}, "mean_difference": -0.95, "mean_absolute_difference_as_percent_of_the_mean_size": null, "mean_absolute_difference_in_changes_between_members_as_percent_of_their_mean_size": null}, "HSE06, relaxed against r²SCAN": {"on_each_member's_sign": {"agree": 0, "disagree": 0, "too_close_to_tell": 4}, "on_each_pair's_order": {"agree": 0, "disagree": 0, "too_close_to_tell": 6}, "mean_difference": -0.15, "mean_absolute_difference_as_percent_of_the_mean_size": null, "mean_absolute_difference_in_changes_between_members_as_percent_of_their_mean_size": null}}}, {"quantity": "the mean over sites of the formation energy at charge +1, in eV", "methods_and_checks": ["Plane-wave PAW DFT in our DFT code, in periodic amorphous cells of about 72 metal atoms that a learned potential quenched and r²SCAN relaxed. r²SCAN found the structures, and the hybrids are single points there. DD-PBE0 has 1/ε∞ of exact exchange, and HISS is a double range-separated hybrid. Each site is an O that was chosen at random, apart from its cell's others. \"HSE06, relaxed\" is no single point, but has each structure converged again in HSE06. At each charge DFT relaxed starting structures about the site. Where a first round of those gave a form of the wanted sort, with an even number of electrons, a learned potential proposed more. The lowest form of that sort was taken, which needn't be the lowest in the cell. Where hops were searched, it then settled, step by step, into any lower minimum that it reaches with its charge kept, either over less than 0.2 eV or, if that minimum is no hop away, by a way no higher than its lowest hop. The film wasn't annealed about it. At +1 it's the ion Cl⁻ at the chosen O's site, or within 2.5 Å of it. At −1, r²SCAN searched for a form that traps two further electrons on metals, of which one lies within 4.2 Å of that site or of the ion. Where there is none, or the level (+1/−1) lies over the conduction edge, it's a shallow donor as far as this search shows, and any such trap is at most metastable. Its starts had the ion at or beside its site, so that form and level are for an ion that has had no time to diffuse away. Parting into a neutral vacancy and a distant ion is often lower, and is estimated apart, where both were calculated. That adds the vacancy's formation energy to that of the added ion that is its cell's lowest in r²SCAN, with no interaction or barrier. Charge 0 wasn't searched, since all three traps of one electron that we tested gave it to the band in a larger cell. A formation energy has the Fermi level at the same method's conduction edge, counts Cl from ½Cl₂ and O from ½O₂ at rest, and has Kumagai and Oba's correction for a charge's images. A level (q/q′) is the Fermi level at which those charges' lowest forms tie. Unless they say otherwise, levels are counted from the same method's conduction edge in the perfect cell, with its atoms at rest, so a positive one is in the band. The valence edge is that cell's highest filled level, and a level under it means that the holes would rather be in the band. Two charges' forms may lie at different places, and what is calculated from both then includes the energy of that move. A site that has no such form, as one that traps nothing, has no value. Two sites that lead to one form count once. The methods share their sites, so they can agree on a difference that is only the sites' scatter. At 30 sites of ten such defects in three compositions, r²SCAN's search was repeated with up to twice the starts and other random shakes. Of their 55 forms, 51 kept their energy within 0.05 eV. The other four differed by 0.3 to 0.5 eV (20 to 35% of r²SCAN's mean gap), two each way, so a search can miss a lower form. The two that fell were among the five traps beside F or Cl, so the level (+1/−1) may well be too high, there by 0.15 eV. In cells four times as large, relaxed again in r²SCAN at the lower cutoff and with no new search, 55 formation energies moved by 0.13 eV, and 39 levels by 0.12 (root mean squares; both about 9% of that gap). Those of charged added O, of two holes and of two trapped electrons moved by up to 0.5. At the same structures, 16 r²SCAN levels differed in VASP by 0.04 eV, and 47 formation energies by 0.08 (root mean squares; 3 and 6% of that gap). At 15 sites this defect's formation energy at +1 was higher there, by 0.13 eV (9%) on average, for a reason that we haven't traced. From each method's conduction edge, 27 two-electron levels of added O, and of N, F or Cl in an O's place, lay on average 0.60 eV higher in r²SCAN than in the RPA with G₀W₀'s edge, and 0.42 higher in HSE06 (20 and 14% of G₀W₀'s gap). DD-PBE0's and HISS's differed from the RPA's by 2 and 4% of it (root mean squares). No energy or level of this defect in an amorphous film was compared with a measurement, so those and their trends with composition are unchecked. In crystals, the enthalpies of making ZnCl₂, GaCl₃ and InCl₃ from their metals' oxides and Cl₂, with O₂ given off, were compared with measured ones, at 298 K and with r²SCAN's harmonic modes. HSE06's were 0.06 eV off for each Cl (a root mean square; 25% of these small enthalpies), within our bar of 0.2 eV, r²SCAN's 28%, DD-PBE0's 24% and HISS's 9%. HSE06's changes between metals were off by 12% of the measured changes, within our bar of 50%. None has dispersion, which would lower these open crystals, so errors may cancel there. HSE06's gap of amorphous InGaZnO₄ is 21% under measured ones, and DD-PBE0's and HISS's are 8 to 9% over."], "members": [{"member": "In:Ga:Zn = 2:0:1, cooled at 30 K/ps", "note": "Over 8 of 8 sites, with a standard error of about 0.16. At 2 of the 8 sites r²SCAN found no trap for further electrons at the defect. Hops were searched at 8 sites, which lets a form settle lower.", "r²SCAN": 0.63, "HSE06": 0.87, "DD-PBE0": 1.16, "HISS": 1.26, "HSE06, relaxed": 0.91}, {"member": "In:Ga:Zn = 2:1:1, cooled at 10 K/ps", "note": "Over 7 of 8 sites, with a standard error of about 0.20. Hops were searched at 7 sites, which lets a form settle lower.", "r²SCAN": 1.71, "HSE06": 1.96, "DD-PBE0": 2.31, "HISS": 2.36, "HSE06, relaxed": 2.0}, {"member": "In:Ga:Zn = 2:2:1, cooled at 10 K/ps", "note": "Over 8 of 8 sites, with a standard error of about 0.22. Hops were searched at 8 sites, which lets a form settle lower.", "r²SCAN": 1.44, "HSE06": 1.71, "DD-PBE0": 2.1, "HISS": 2.11, "HSE06, relaxed": 1.75}, {"member": "In:Ga:Zn = 2:3:1, cooled at 10 K/ps", "note": "Over 7 of 8 sites, with a standard error of about 0.14. Hops were searched at 8 sites, which lets a form settle lower.", "r²SCAN": 1.86, "HSE06": 2.13, "DD-PBE0": 2.52, "HISS": 2.52, "HSE06, relaxed": 2.18}], "agreement": {"margin": 0.31, "all methods": {"on_each_member's_sign": {"agree": 4, "disagree": 0}, "on_each_pair's_order": {"agree": 4, "disagree": 0, "too_close_to_tell": 2}}, "HSE06 against r²SCAN": {"on_each_member's_sign": {"agree": 4, "disagree": 0}, "on_each_pair's_order": {"agree": 4, "disagree": 0, "too_close_to_tell": 2}, "mean_difference": 0.257, "mean_absolute_difference_as_percent_of_the_mean_size": 18.3, "mean_absolute_difference_in_changes_between_members_as_percent_of_their_mean_size": 2.8}, "DD-PBE0 against r²SCAN": {"on_each_member's_sign": {"agree": 4, "disagree": 0}, "on_each_pair's_order": {"agree": 4, "disagree": 0, "too_close_to_tell": 2}, "mean_difference": 0.613, "mean_absolute_difference_as_percent_of_the_mean_size": 43.4, "mean_absolute_difference_in_changes_between_members_as_percent_of_their_mean_size": 11.4}, "HISS against r²SCAN": {"on_each_member's_sign": {"agree": 4, "disagree": 0}, "on_each_pair's_order": {"agree": 4, "disagree": 0, "too_close_to_tell": 2}, "mean_difference": 0.652, "mean_absolute_difference_as_percent_of_the_mean_size": 46.3, "mean_absolute_difference_in_changes_between_members_as_percent_of_their_mean_size": 3.3}, "HSE06, relaxed against r²SCAN": {"on_each_member's_sign": {"agree": 4, "disagree": 0}, "on_each_pair's_order": {"agree": 4, "disagree": 0, "too_close_to_tell": 2}, "mean_difference": 0.3, "mean_absolute_difference_as_percent_of_the_mean_size": 21.3, "mean_absolute_difference_in_changes_between_members_as_percent_of_their_mean_size": 3.5}}}, {"quantity": "the mean over sites of the Fermi level at which the ion at charge +1 would take two electrons and part into a neutral vacancy and a distant ion, from the conduction edge, in eV"}, {"quantity": "the mean over sites of the energy of filling the same site's vacancy from ½Cl₂, from charge 0 to +1, with electrons at the conduction edge, in eV"}, {"quantity": "the mean over sites of the energy of filling the same site's vacancy from ½Cl₂, from charge +2 to +1, with electrons at the conduction edge, in eV"}, {"quantity": "the mean over sites of the level (+1/−1) from the conduction edge, in eV"}, {"quantity": "the mean over sites of the formation energy at charge −1, in eV", "methods_and_checks": ["Plane-wave PAW DFT in our DFT code, in periodic amorphous cells of about 72 metal atoms that a learned potential quenched and r²SCAN relaxed. r²SCAN found the structures, and the hybrids are single points there. DD-PBE0 has 1/ε∞ of exact exchange, and HISS is a double range-separated hybrid. Each site is an O that was chosen at random, apart from its cell's others. \"HSE06, relaxed\" is no single point, but has each structure converged again in HSE06. At each charge DFT relaxed starting structures about the site. Where a first round of those gave a form of the wanted sort, with an even number of electrons, a learned potential proposed more. The lowest form of that sort was taken, which needn't be the lowest in the cell. Where hops were searched, it then settled, step by step, into any lower minimum that it reaches with its charge kept, either over less than 0.2 eV or, if that minimum is no hop away, by a way no higher than its lowest hop. The film wasn't annealed about it. At +1 it's the ion Cl⁻ at the chosen O's site, or within 2.5 Å of it. At −1, r²SCAN searched for a form that traps two further electrons on metals, of which one lies within 4.2 Å of that site or of the ion. Where there is none, or the level (+1/−1) lies over the conduction edge, it's a shallow donor as far as this search shows, and any such trap is at most metastable. Its starts had the ion at or beside its site, so that form and level are for an ion that has had no time to diffuse away. Parting into a neutral vacancy and a distant ion is often lower, and is estimated apart, where both were calculated. That adds the vacancy's formation energy to that of the added ion that is its cell's lowest in r²SCAN, with no interaction or barrier. Charge 0 wasn't searched, since all three traps of one electron that we tested gave it to the band in a larger cell. A formation energy has the Fermi level at the same method's conduction edge, counts Cl from ½Cl₂ and O from ½O₂ at rest, and has Kumagai and Oba's correction for a charge's images. A level (q/q′) is the Fermi level at which those charges' lowest forms tie. Unless they say otherwise, levels are counted from the same method's conduction edge in the perfect cell, with its atoms at rest, so a positive one is in the band. The valence edge is that cell's highest filled level, and a level under it means that the holes would rather be in the band. Two charges' forms may lie at different places, and what is calculated from both then includes the energy of that move. A site that has no such form, as one that traps nothing, has no value. Two sites that lead to one form count once. The methods share their sites, so they can agree on a difference that is only the sites' scatter. At 30 sites of ten such defects in three compositions, r²SCAN's search was repeated with up to twice the starts and other random shakes. Of their 55 forms, 51 kept their energy within 0.05 eV. The other four differed by 0.3 to 0.5 eV (20 to 35% of r²SCAN's mean gap), two each way, so a search can miss a lower form. The two that fell were among the five traps beside F or Cl, so the level (+1/−1) may well be too high, there by 0.15 eV. In cells four times as large, relaxed again in r²SCAN at the lower cutoff and with no new search, 55 formation energies moved by 0.13 eV, and 39 levels by 0.12 (root mean squares; both about 9% of that gap). Those of charged added O, of two holes and of two trapped electrons moved by up to 0.5. At the same structures, 16 r²SCAN levels differed in VASP by 0.04 eV, and 47 formation energies by 0.08 (root mean squares; 3 and 6% of that gap). At 15 sites this defect's formation energy at +1 was higher there, by 0.13 eV (9%) on average, for a reason that we haven't traced. From each method's conduction edge, 27 two-electron levels of added O, and of N, F or Cl in an O's place, lay on average 0.60 eV higher in r²SCAN than in the RPA with G₀W₀'s edge, and 0.42 higher in HSE06 (20 and 14% of G₀W₀'s gap). DD-PBE0's and HISS's differed from the RPA's by 2 and 4% of it (root mean squares). No energy or level of this defect in an amorphous film was compared with a measurement, so those and their trends with composition are unchecked. In crystals, the enthalpies of making ZnCl₂, GaCl₃ and InCl₃ from their metals' oxides and Cl₂, with O₂ given off, were compared with measured ones, at 298 K and with r²SCAN's harmonic modes. HSE06's were 0.06 eV off for each Cl (a root mean square; 25% of these small enthalpies), within our bar of 0.2 eV, r²SCAN's 28%, DD-PBE0's 24% and HISS's 9%. HSE06's changes between metals were off by 12% of the measured changes, within our bar of 50%. None has dispersion, which would lower these open crystals, so errors may cancel there. HSE06's gap of amorphous InGaZnO₄ is 21% under measured ones, and DD-PBE0's and HISS's are 8 to 9% over."], "members": [{"member": "In:Ga:Zn = 2:0:1, cooled at 30 K/ps", "note": "Over 6 of 8 sites, with a standard error of about 0.31. Those that have it needn't be typical. At 2 of the 8 sites r²SCAN found no trap for further electrons at the defect. At 6 of the 6 the trap is shallow in r²SCAN, and a larger cell may not hold it. Hops were searched at 8 sites, which lets a form settle lower.", "r²SCAN": 3.1, "HSE06": 3.02, "DD-PBE0": 2.73, "HISS": 2.81, "HSE06, relaxed": 2.98}, {"member": "In:Ga:Zn = 2:1:1, cooled at 10 K/ps", "note": "Over 7 of 8 sites, with a standard error of about 0.23. At 5 of the 7 the trap is shallow in r²SCAN, and a larger cell may not hold it. Hops were searched at 7 sites, which lets a form settle lower.", "r²SCAN": 3.04, "HSE06": 2.95, "DD-PBE0": 2.58, "HISS": 2.81, "HSE06, relaxed": 2.89}, {"member": "In:Ga:Zn = 2:2:1, cooled at 10 K/ps", "note": "Over 8 of 8 sites, with a standard error of about 0.23. At 5 of the 8 the trap is shallow in r²SCAN, and a larger cell may not hold it. Hops were searched at 8 sites, which lets a form settle lower.", "r²SCAN": 3.26, "HSE06": 3.12, "DD-PBE0": 2.71, "HISS": 2.91, "HSE06, relaxed": 3.07}, {"member": "In:Ga:Zn = 2:3:1, cooled at 10 K/ps", "note": "Over 8 of 8 sites, with a standard error of about 0.21. At 4 of the 8 the trap is shallow in r²SCAN, and a larger cell may not hold it. Hops were searched at 8 sites, which lets a form settle lower.", "r²SCAN": 3.26, "HSE06": 3.21, "DD-PBE0": 2.8, "HISS": 3.13, "HSE06, relaxed": 3.17}], "agreement": {"margin": 0.44, "all methods": {"on_each_member's_sign": {"agree": 4, "disagree": 0}, "on_each_pair's_order": {"agree": 0, "disagree": 0, "too_close_to_tell": 6}}, "HSE06 against r²SCAN": {"on_each_member's_sign": {"agree": 4, "disagree": 0}, "on_each_pair's_order": {"agree": 0, "disagree": 0, "too_close_to_tell": 6}, "mean_difference": -0.09, "mean_absolute_difference_as_percent_of_the_mean_size": 2.8, "mean_absolute_difference_in_changes_between_members_as_percent_of_their_mean_size": null}, "DD-PBE0 against r²SCAN": {"on_each_member's_sign": {"agree": 4, "disagree": 0}, "on_each_pair's_order": {"agree": 0, "disagree": 0, "too_close_to_tell": 6}, "mean_difference": -0.46, "mean_absolute_difference_as_percent_of_the_mean_size": 14.5, "mean_absolute_difference_in_changes_between_members_as_percent_of_their_mean_size": null}, "HISS against r²SCAN": {"on_each_member's_sign": {"agree": 4, "disagree": 0}, "on_each_pair's_order": {"agree": 0, "disagree": 0, "too_close_to_tell": 6}, "mean_difference": -0.25, "mean_absolute_difference_as_percent_of_the_mean_size": 7.9, "mean_absolute_difference_in_changes_between_members_as_percent_of_their_mean_size": null}, "HSE06, relaxed against r²SCAN": {"on_each_member's_sign": {"agree": 4, "disagree": 0}, "on_each_pair's_order": {"agree": 0, "disagree": 0, "too_close_to_tell": 6}, "mean_difference": -0.137, "mean_absolute_difference_as_percent_of_the_mean_size": 4.3, "mean_absolute_difference_in_changes_between_members_as_percent_of_their_mean_size": null}}}]}